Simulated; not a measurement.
{"formula": "Ca3PdIn3Si2", "space_group": "P-62m", "property": "Bader charges", "method": {"name": "r²SCAN, with Bader's analysis of the density", "program": "our DFT code", "known_error": "In our tests on over 100 crystals, our DFT code's and VASP's mean charges of an element differed by 0.01 e in the median, and by about 0.3 e at most, in perchlorates, where our DFT code's match a calculation with all the electrons."}, "notes": ["A Bader charge is not an oxidation state: in a salt it's usually smaller, and in an alloy it also counts how the atoms share the space.", "Our own script averages the atoms' charges, and gives any maximum of the density on a bond between two like atoms of a non-metal or metalloid to those atoms.", "Electrons between the atoms, as in an electride, count as an atom's unless the density has a maximum there."], "values": {"mean_charges_e": {"Ca": 1.36, "Pd": -1.19, "In": -0.03, "Si": -1.4}, "mean_basin_volumes_Å3": {"Ca": 14.1, "Pd": 25.4, "In": 24.7, "Si": 30.7}}, "structure": {"cell": {"a": 7.279, "c": 4.427}, "sites": [["Ca", "3f", 0.4173, 0, 0], ["Pd", "1a", 0, 0, 0], ["In", "3g", 0.7524, 0, 0.5], ["Si", "2d", "1/3", "2/3", 0.5]], "relaxed_in": "r²SCAN", "starting_structure": "a calculated one from the Alexandria database"}, "ground_state": {"method": "r²SCAN", "program": "our DFT code", "energy_above_hull_meV_per_atom": 63, "magnetic_order": "none"}, "run_times": {"this_property": ["Our DFT code, r²SCAN single point with Bader charges (9 atoms, 539 k-points): 22 s on 4 vCPUs (AMD EPYC)."]}}